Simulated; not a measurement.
{"material": "Fd-3m LaPt₂(111) on I4/mcm Pt₃Ge(101)", "family": "joints between two conductors", "design": {"substrate": "Pt3Ge", "film": "LaPt2", "fit": 1}, "method": "One abrupt interface between two stoichiometric slabs in vacuum, at 0 K, with the film strained to the substrate. Indices are on the axes of each space group's standard setting. Each crystal was relaxed beforehand in r²SCAN+rVV10 in VASP. The learned potential PET-MAD ranked its faces and endings, and with D3 chose the arrangement, and but for magnetic metals and some other magnets set the film's thinning and inner displacements and each slab's far face, which DFT holds as they are. r²SCAN+rVV10 in our DFT code (PAW, 480 eV, dipole correction) relaxed up to 6 Å on each side of the interface, and the same atoms of each slab alone, for up to three pairs of endings. The values are those of the pair with the highest work of separation less the cost of its two cuts, which is the potential's less what the bare slabs gain in DFT.", "check_against_measurements": {"summary": "The works were compared with published values for 30 pairs. The 6 pairs of solid elements, whose values rest on estimated surface energies, were 0.27 J/m² off (root mean square), but the 24 of a metal on a carbide, nitride or boride, mostly measured as liquid drops and then raised by 28% (the median by which the solid metals' calculated surface energies exceed their liquids' measured surface tensions), were 1.3 J/m² too high on average, and their differences hardly beat predicting none (1.15 against 1.26 J/m²). The work functions of 41 faces, nearly all of elements, were 0.31 eV off, and 0.11 eV too low on average. Works between other compounds, and the distance, are unchecked. About a fifth of the library was added after this comparison: most of its magnets, ordered alloys and semimetals, every crystal of over 24 atoms, and those with Pr, Nd or a noble gas.", "properties": {"work of separation": {"bar": "missed, with an error in a change of 1.18 J/m², against a bar of 0.45 and 1.44 for predicting no change", "least_change_taken_as_resolved": "1.45 J/m²"}, "contact potential": {"bar": "missed, with an error in a change of 0.41 eV, against a bar of 0.30 and 0.82 for predicting no change", "least_change_taken_as_resolved": "0.45 eV"}}}, "warnings": ["Nothing tests how far the two crystals would react in time, or whether this interface could be grown. Other faces, endings or oxygen contents can give very different values."], "substrate": {"formula": "Pt3Ge", "space_group": "I4/mcm", "lattice_lengths_A": [5.519, 5.519, 7.98], "face": "(101)", "cells_in_the_ending": 1, "outer_planes_before_relaxing": "Pt₂Ge, Pt at 0.5 Å, Pt₂Ge at 2.4 Å, Pt at 2.8 Å", "on_the_relaxed_bare_face": "each element's outermost atom lies at a depth of 0.0 Å for Ge and 0.1 Å for Pt", "bare_work_function_eV": 5.41}, "film": {"formula": "LaPt2", "space_group": "Fd-3m", "lattice_lengths_A": [7.801, 7.801, 7.801], "face": "(111)", "cells_in_the_ending": 1, "outer_planes_before_relaxing": "La, Pt at 0.6 Å, La at 1.1 Å, Pt₃ at 2.8 Å", "on_the_relaxed_bare_face": "each element's outermost atom lies at a depth of 0.0 Å for La and 0.5 Å for Pt", "note": "The lattice lengths are the unstrained crystal's, and the bare levels the strained film's.", "bare_work_function_eV": 3.45}, "fit": "1 cell of LaPt₂(111) on 1 of Pt₃Ge(101), with [1-10] along [010], in 26.8 Å² and 42 atoms; the film is strained by +1.6% and +0.1% in the plane and −0.6% along its normal", "values": {"work_of_separation_J_per_m2": 3.65, "shortest_distance_across_A": 2.6, "contact_potential_eV": -1.96}, "standard_errors": {}, "definitions": {"work_of_separation_J_per_m2": "The energy to part the interface into two relaxed slabs, with the film still strained.", "shortest_distance_across_A": "The shortest distance between an atom of the substrate and one of the film.", "contact_potential_eV": "The film's work function less the substrate's, on the bare faces that join."}, "search": ["the learned potential PET-MAD, with D3's dispersion, relaxed 48 placings of 3 pairs of endings, and has a work of separation of 3.78 J/m² for this one", "Pt₃Ge ends, before relaxing and in one cell of its face, in Pt₂Ge, Pt at 0.5 Å, Pt₂Ge at 2.4 Å, Pt at 2.8 Å", "LaPt₂ ends, before relaxing and in one cell of its face, in La, Pt at 0.6 Å, La at 1.1 Å, Pt₃ at 2.8 Å"], "other_endings": ["in the same DFT with LaPt₂ ending in Pt, La at 0.6 Å, Pt₃ at 2.3 Å, which ranks 0.17 J/m² behind: contact potential −1.52 eV and work of separation 3.41 J/m², with a bare work function of 3.88 eV for LaPt₂ and Pt–Ge nearest across (its joined cell's furthest atom, of Ge, moved 0.32 Å)", "in the same DFT with LaPt₂ ending in La, Pt₃ at 1.7 Å, which ranks 1.04 J/m² behind: contact potential −3.04 eV and work of separation 2.53 J/m², with a bare work function of 2.37 eV for LaPt₂ and La–Pt nearest across (its joined cell's furthest atom, of Pt, moved 0.38 Å)"], "bonding": "shortest distance across 2.60 Å (Pt–Ge, the film's atom first); contacts within 1.17 times their covalent radii and 0.7 Å of both atoms' shortest: Pt–Ge 3.7 per nm² at 2.60 Å, La–Pt 18.7 per nm² at 2.75–3.33 Å, Pt–Pt 7.5 per nm² at 2.90–2.92 Å, La–Ge 3.7 per nm² at 3.29 Å", "structure": {"cell_A": [[5.519, 0.0, 0.0], [2.759, 4.851, 0.0], [0.0, 0.0, 38.4]], "symbols": "Pt Pt Ge Pt Pt Pt Ge Pt Pt Pt Ge Pt Pt Pt Ge Pt Pt Pt Ge Pt Pt Pt Ge Pt Pt Pt Pt La Pt La Pt Pt Pt La Pt La Pt Pt Pt La Pt La", "substrate_atoms": 24, "positions_from_the_learned_potential_A": [[1.71, 0.77, 6.73], [2.57, 3.59, 6.91], [5.64, 3.52, 6.6], [4.37, 1.44, 6.98], [6.44, 2.44, 8.83], [2.82, 0.33, 9.2], [5.34, 0.24, 8.94], [3.8, 2.97, 9.38], [7.24, 4.01, 11.09], [5.52, 1.78, 11.36], [2.76, 1.78, 11.36], [4.46, 4.39, 11.62], [3.82, 0.74, 13.36], [2.7, 3.28, 13.57], [5.78, 3.24, 13.37], [1.05, 0.89, 14.08], [4.63, 2.6, 15.37], [2.99, 0.26, 15.93], [5.4, 0.43, 16.22], [1.84, 2.76, 16.18], [3.99, 3.86, 17.62], [5.68, 1.74, 18.4], [2.64, 1.94, 18.46], [6.5, 4.56, 18.6], [2.85, 1.99, 31.79], [7.01, 4.37, 31.8], [5.65, 1.99, 31.8], [4.24, 4.41, 30.8], [4.25, 1.16, 29.64], [7.0, 2.78, 29.17], [5.64, 0.34, 27.46], [4.25, 2.76, 27.46], [2.87, 0.34, 27.46], [7.01, 2.77, 25.78], [4.25, 4.37, 25.24], [4.25, 1.13, 24.73], [5.62, 3.54, 23.0], [1.49, 1.13, 23.01], [2.85, 3.54, 23.04], [4.24, 1.09, 21.36], [1.57, 2.69, 20.71], [4.16, 4.33, 20.35]], "relaxed_positions_A": [[1.71, 0.77, 6.73], [2.57, 3.59, 6.91], [5.64, 3.52, 6.6], [4.37, 1.44, 6.98], [6.44, 2.44, 8.83], [2.82, 0.33, 9.2], [5.34, 0.24, 8.94], [3.8, 2.97, 9.38], [7.24, 4.01, 11.09], [5.52, 1.78, 11.36], [2.76, 1.78, 11.36], [4.46, 4.39, 11.62], [3.82, 0.74, 13.36], [2.72, 3.29, 13.59], [5.75, 3.26, 13.41], [1.06, 0.94, 14.02], [4.62, 2.54, 15.42], [2.95, 0.22, 15.9], [5.38, 0.33, 16.11], [1.84, 2.73, 16.19], [3.97, 3.89, 17.63], [5.64, 1.75, 18.34], [2.63, 1.94, 18.5], [6.51, 4.52, 18.55], [2.81, 1.96, 31.78], [6.98, 4.33, 31.78], [5.62, 1.96, 31.78], [4.21, 4.37, 30.79], [4.22, 1.12, 29.62], [6.97, 2.74, 29.15], [5.61, 0.31, 27.45], [4.22, 2.73, 27.45], [2.84, 0.31, 27.44], [6.98, 2.74, 25.76], [4.22, 4.34, 25.24], [4.22, 1.1, 24.69], [5.59, 3.53, 22.99], [1.46, 1.11, 23.03], [2.82, 3.52, 23.02], [4.25, 1.1, 21.3], [1.52, 2.68, 20.73], [4.15, 4.36, 20.34]], "largest_force_eV_per_A": 0.019}, "run_times": ["structure search with the learned potential PET-MAD and D3 (42 atoms): 152 s on 16 vCPUs (Intel Xeon).", "r²SCAN+rVV10 relaxation of a slab in our DFT code, 5 runs (18 to 42 atoms): 60 to 142 s each on 16 vCPUs (Intel Xeon).", "r²SCAN+rVV10 single point of a slab in our DFT code, 5 runs (18 to 42 atoms): 51 to 174 s each on 16 vCPUs (Intel Xeon).", "r²SCAN+rVV10 relaxation of a slab in our DFT code, 2 runs (18 atoms): 84 to 95 s each on 16 vCPUs (Intel Xeon).", "r²SCAN+rVV10 single point of a slab in our DFT code, 2 runs (18 atoms): 72 to 142 s each on 16 vCPUs (AMD EPYC, Intel Xeon)."]}